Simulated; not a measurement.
{"formula": "BaIrZn2Sn", "space_group": "P4/mmm", "property": "orbital make-up of the electronic states", "method": {"name": "r²SCAN, with Löwdin's projections of the states", "program": "our DFT code", "known_error": "In our tests on 61 crystals, our DFT code and VASP agreed within 0.05 eV on a centre and 1 point on a share nine times in ten, but another choice of orbitals often changes a share by 10 to 60% of itself, and typically moves a centre by 0.1 eV, or by 0.3 for an early metal's d and 0.7 for a metal's p."}, "notes": ["Our DFT code projects the states on free atoms' orbitals, made orthogonal by Löwdin's method, and our own script averages over energy, so counts and shares are approximate.", "A shell's centre is the mean energy of the middle 80% of its filled states, over all its element's atoms, and its marks are the means around their 10% and 90% points. Its count includes its share of the bonds, so a formally empty shell has one too.", "In our tests against measurement (in arXiv:1505.05245 and arXiv:2007.11150), r²SCAN put the d states of Zn and Cd 1.6 to 3.2 eV too high.", "Energies are from the Fermi level, and states are counted down to −12 eV, or −17 for Ba 5p, Zn 3d, Sn 5s and Sn 5p. A shell may have gaps between its marks, so its centre is a mean and needn't be a level. Weight in a distant band can pull a mark far out, and the centre too.", "Densities of states are of both spins, and are converged to about 5%, except beside narrow peaks and in dips. Those at the Fermi level are averaged over about 0.1 eV, so beside a steep edge they take in its tail.", "The rest of the states lies in shells that aren't named, such as most elements' outer s, or in no orbital, as between the atoms. Most metals' empty p shells aren't projected on, so their neighbours' counts and shares take in part of that weight.", "The empty d shell of Ba is projected on for the shares, and not for the counts.", "The d shell of Ba is wide enough to take in part of the neighbours' states, so its weight at the Fermi level can be too high.", "These states are calculated without spin–orbit coupling, which would split Ba 5p, Ir 5d and Sn 5p."], "values": {"filled_shells": {"Ba 5p": {"electrons_per_atom": 6.0, "centre_eV": -14.21, "lower_mark_eV": -14.3, "upper_mark_eV": -14.0}, "Ir 5d": {"electrons_per_atom": 8.5, "centre_eV": -3.13, "lower_mark_eV": -5.2, "upper_mark_eV": -1.8}, "Zn 3d": {"electrons_per_atom": 10.0, "centre_eV": -7.28, "lower_mark_eV": -7.5, "upper_mark_eV": -7.1}, "Sn 5s": {"electrons_per_atom": 1.6, "centre_eV": -7.91, "lower_mark_eV": -9.1, "upper_mark_eV": -4.6}, "Sn 5p": {"electrons_per_atom": 3.4, "centre_eV": -2.88, "lower_mark_eV": -6.1, "upper_mark_eV": -0.5}}, "states_at_the_fermi_level_per_eV_per_atom": 0.58, "mean_states_per_eV_per_atom_in_ranges_from_the_fermi_level": {"−1.5 to 0 eV": 0.32, "−0.3 to 0 eV": 0.53, "0 to 0.3 eV": 0.5, "0 to 1.5 eV": 0.44}, "shares_at_the_fermi_level_percent": {"Ba 5d": 43, "Ir 5d": 23, "Sn 5p": 20, "Sn 5s": 1, "the rest": 14}, "states_at_the_fermi_level_per_eV_per_atom_of_its_element": {"Ba 5d": 1.23, "Ir 5d": 0.67, "Zn 3d": 0.007, "Sn 5s": 0.017, "Sn 5p": 0.57}}, "structure": {"cell": {"a": 4.94, "c": 5.06}, "sites": [["Ba", "1a", 0, 0, 0], ["Ir", "1d", 0.5, 0.5, 0.5], ["Zn", "2e", 0, 0.5, 0.5], ["Sn", "1c", 0.5, 0.5, 0]], "relaxed_in": "r²SCAN", "starting_structure": "a calculated one from the Alexandria database"}, "ground_state": {"method": "r²SCAN", "program": "our DFT code", "energy_above_hull_meV_per_atom": 124, "magnetic_order": "none"}, "notes_on_the_results": {"notes": ["Within 1.5 eV of the Fermi level the density of states, per eV and atom and averaged over about 0.1 eV, is highest (0.61) at −0.05 eV. Within 1.5 eV of the Fermi level it is lowest (0.19) at −0.80 eV."]}, "run_times": {"this_property": ["Our DFT code, r²SCAN single point with density of states, 2 runs (5 atoms, 7×7×7 k-mesh, 13×13×13 k-mesh for the density of states): 27 to 41 s each on 4 vCPUs.", "Of these, the runs added for the analysis of the shells (methods run: r²SCAN) used 1.8 vCPU-minutes.", "Of these, the runs added for the analysis of the Fermi level (methods run: r²SCAN) used 2.7 vCPU-minutes.", "A calculation may also rest on runs that weren't added for it."]}}